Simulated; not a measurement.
{"material": "amorphous Si₂Y₂O₇ on InGaAs₂", "family": "amorphous insulators on silicon, germanium and other cubic channels", "design": {"channel": "InGaAs2", "host": "Y", "guest": "Si", "share": 0.5, "nitrogen": 0}, "what": "one periodic stack of amorphous Si₂Y₂O₇ and InGaAs₂(001), with two interfaces", "formula": "Ga24In24Y26As40O103Si26", "method": "A stack is periodic, with two abrupt interfaces on InGaAs₂(001), and has no native oxide, interlayer, hydrogen or fixed charge. Both of the channel's faces end in Ga and In. The insulator has just enough extra anions to take the electrons of the faces' cut bonds. The channel is an unstrained, ordered cell of eight atoms, and not a random alloy. The insulator was melted and quenched between the faces by the learned potential PET-MAD, with every mass set to 25 u, under restraints that keep the channel whole, its back bonds free of anions, the anions apart and the film unpolarised. Then r²SCAN relaxed it for up to about eight steps at one k-point, with the channel's inner planes held, and lined up the two sides by the potentials at their atoms. The insulator's edges are medians over 6 cells of the glass alone, which PET-MAD quenched and r²SCAN relaxed. They are from PBE0 with 1/ε∞ of exact exchange, in one snapshot of PET-MAD's zero-point and 300 K vibrations. The channel's edges are HSE06's at r²SCAN's lattice, with the valence edge raised as spin–orbit coupling raises r²SCAN's. The code is our DFT code, but for the channel's lattice and spin–orbit shift and the glass's ε∞, which are VASP's.", "check_against_measurements": {"summary": "This method failed its check, against internal photoemission from one group on 12 channels and photoemission from seven groups on silicon. Between channels, a change in the insulator's conduction edge over the channel's valence edge was 0.68 eV off (root mean square), where 0.5 was allowed and predicting no change gives 0.70. A change of insulator was 0.69 eV off for electrons, against 0.64, and 0.87 for holes, against 0.92. Without silica, both were about twice as far off as predicting no change. Against internal photoemission, the conduction edges of insulators other than silica lay 0.5 eV too low on silicon, on average, and 0.5 eV too high on germanium. Barriers for holes were 0.7 eV too high on average, and Al₂O₃'s and HfO₂'s on silicon 0.9 to 2.3 eV too high. Nine of the alloy channels weren't compared, SiGe among them. The channel's gap, which the barrier for electrons subtracts, is unchecked, as are the density, the permittivity and the bonds.", "properties": {}}, "caveats": ["The potential feels no long-range field, and it sets where the ions near the interface end up, and so the interface's dipole. Melting eight pairs again in r²SCAN moved their mean barriers by up to 0.7 eV, and the standard errors leave that out.", "A stack has a gap if r²SCAN gives it over 0.3 eV at its one k-point. The others are averaged in, and the mean is unsound if they are the majority.", "By our own rule, a cell is partly crystallised if its cations' strongest Bragg peak is over half a perfect crystal's. Glassy ones have 0.15 to 0.4 of it, and some lie between.", "The hybrid's gaps of these glasses can miss those of real films by about 2 eV either way. Silica's is 9.9 eV against a measured 8.9 (Afanas'ev and Stesmans, 2000)."], "this_stack": {"electron_barrier_ev": 3.545, "hole_barrier_ev": 3.239, "r2scan_gap_at_one_k_point_ev": 1.49}, "mean_of_all_stacks": {"electron_barrier_ev": 3.57, "hole_barrier_ev": 3.207, "percent_with_a_gap": 100.0}, "partly_crystallised": false, "strongest_bragg_peak_of_the_cations": 0.204, "mean_atom_of_the_channel_faces": {"bonds_to_insulator_anions": 2.312, "bonds_to_insulator_cations": 0.125, "bonds_along_the_face": 0.0, "share_with_under_four_bonds": 0.0}, "largest_force_left_ev_angstrom": 0.061, "quench_ps": 13.8, "structure_from_learned_potential": {"lattice_angstrom": [[11.782, 0.0, 0.0], [0.0, 11.782, 0.0], [0.0, 0.0, 32.24]], "sites_fractional": [["Ga", 0.9873, 0.9613, 0.4567], ["In", 0.2737, 0.3097, 0.4607], ["Ga", 0.0159, 0.5276, 0.4588], ["In", 0.2947, 0.808, 0.4442], ["Ga", 0.5048, 0.0229, 0.4508], ["In", 0.7427, 0.2248, 0.4599], ["Ga", 0.5112, 0.4992, 0.4537], ["In", 0.7324, 0.7772, 0.4571], ["As", 0.1129, 0.3863, 0.4129], ["As", 0.38, 0.1521, 0.4136], ["As", 0.1183, 0.8796, 0.4046], ["As", 0.4021, 0.637, 0.4098], ["As", 0.629, 0.3702, 0.4125], ["As", 0.8963, 0.1211, 0.4149], ["As", 0.6148, 0.8932, 0.4052], ["As", 0.8768, 0.6381, 0.4167], ["Ga", 0.0035, 0.252, 0.3672], ["In", 0.2579, 0.015, 0.3648], ["Ga", 0.9986, 0.7477, 0.3649], ["In", 0.2562, 0.5083, 0.367], ["Ga", 0.5039, 0.2569, 0.3653], ["In", 0.762, 0.01, 0.3642], ["Ga", 0.5069, 0.7563, 0.3627], ["In", 0.7564, 0.5052, 0.3669], ["As", 0.1151, 0.125, 0.3198], ["As", 0.385, 0.375, 0.3198], ["As", 0.1151, 0.625, 0.3198], ["As", 0.385, 0.875, 0.3198], ["As", 0.6151, 0.125, 0.3198], ["As", 0.885, 0.375, 0.3198], ["As", 0.6151, 0.625, 0.3198], ["As", 0.885, 0.875, 0.3198], ["Ga", 0.0, 0.0, 0.2741], ["In", 0.25, 0.25, 0.2741], ["Ga", 0.0, 0.5, 0.2741], ["In", 0.25, 0.75, 0.2741], ["Ga", 0.5, 0.0, 0.2741], ["In", 0.75, 0.25, 0.2741], ["Ga", 0.5, 0.5, 0.2741], ["In", 0.75, 0.75, 0.2741], ["As", 0.1151, 0.375, 0.2284], ["As", 0.385, 0.125, 0.2284], ["As", 0.1151, 0.875, 0.2284], ["As", 0.385, 0.625, 0.2284], ["As", 0.6151, 0.375, 0.2284], ["As", 0.885, 0.125, 0.2284], ["As", 0.6151, 0.875, 0.2284], ["As", 0.885, 0.625, 0.2284], ["Ga", 0.0, 0.25, 0.1827], ["In", 0.25, 0.0, 0.1827], ["Ga", 0.0, 0.75, 0.1827], ["In", 0.25, 0.5, 0.1827], ["Ga", 0.5, 0.25, 0.1827], ["In", 0.75, 0.0, 0.1827], ["Ga", 0.5, 0.75, 0.1827], ["In", 0.75, 0.5, 0.1827], ["As", 0.1151, 0.125, 0.137], ["As", 0.385, 0.375, 0.137], ["As", 0.1151, 0.625, 0.137], ["As", 0.385, 0.875, 0.137], ["As", 0.6151, 0.125, 0.137], ["As", 0.885, 0.375, 0.137], ["As", 0.6151, 0.625, 0.137], ["As", 0.885, 0.875, 0.137], ["Ga", 0.9994, 0.9983, 0.0919], ["In", 0.2547, 0.2444, 0.0911], ["Ga", 0.9948, 0.506, 0.0918], ["In", 0.2413, 0.7565, 0.0869], ["Ga", 0.4963, 0.0012, 0.0932], ["In", 0.7464, 0.2541, 0.0931], ["Ga", 0.5017, 0.5018, 0.0931], ["In", 0.7479, 0.7507, 0.0879], ["As", 0.1128, 0.3718, 0.0462], ["As", 0.3839, 0.1141, 0.0447], ["As", 0.1086, 0.8969, 0.038], ["As", 0.3913, 0.6257, 0.0453], ["As", 0.6265, 0.3911, 0.0476], ["As", 0.8743, 0.1192, 0.0503], ["As", 0.6121, 0.8952, 0.0455], ["As", 0.9022, 0.6388, 0.0447], ["Ga", 0.9808, 0.248, 0.0071], ["In", 0.2139, 0.0531, 0.9889], ["Ga", 0.9795, 0.8287, 0.9812], ["In", 0.2813, 0.4664, 0.0069], ["Ga", 0.5228, 0.2418, 0.0126], ["In", 0.7357, 0.0344, 0.9933], ["Ga", 0.4978, 0.7669, 0.0025], ["In", 0.7943, 0.4887, 0.0035], ["O", 0.8059, 0.3037, 0.8706], ["O", 0.3487, 0.5434, 0.62], ["O", 0.1851, 0.772, 0.815], ["Si", 0.7879, 0.5819, 0.9048], ["O", 0.8468, 0.1102, 0.94], ["O", 0.7302, 0.8554, 0.7134], ["Y", 0.4309, 0.841, 0.5382], ["Y", 0.3275, 0.3781, 0.6544], ["Si", 0.8002, 0.2197, 0.7168], ["Si", 0.5123, 0.5209, 0.7316], ["Si", 0.6132, 0.0744, 0.5393], ["O", 0.2299, 0.477, 0.7119], ["O", 0.4506, 0.903, 0.7886], ["O", 0.3733, 0.8579, 0.6887], ["O", 0.0809, 0.1107, 0.7393], ["Y", 0.6519, 0.6046, 0.803], ["O", 0.9018, 0.8437, 0.5497], ["O", 0.2296, 0.9437, 0.9373], ["O", 0.015, 0.8638, 0.6681], ["Si", 0.1844, 0.6661, 0.513], ["O", 0.2985, 0.5486, 0.7867], ["O", 0.8051, 0.6676, 0.6696], ["O", 0.4908, 0.0198, 0.5508], ["O", 0.2781, 0.0589, 0.7134], ["Si", 0.8391, 0.9537, 0.5282], ["O", 0.0007, 0.937, 0.9392], ["Si", 0.5335, 0.8302, 0.8188], ["O", 0.4978, 0.0255, 0.71], ["Y", 0.4112, 0.7089, 0.6358], ["Y", 0.4119, 0.1567, 0.5959], ["O", 0.1786, 0.3896, 0.602], ["O", 0.6335, 0.5868, 0.7298], ["Si", 0.7267, 0.7845, 0.6679], ["O", 0.3342, 0.8236, 0.5936], ["O", 0.1725, 0.0401, 0.8112], ["O", 0.1268, 0.6344, 0.4694], ["Y", 0.8273, 0.5594, 0.6042], ["O", 0.251, 0.3348, 0.5236], ["O", 0.1292, 0.8957, 0.7503], ["O", 0.4134, 0.3356, 0.5888], ["O", 0.5629, 0.5382, 0.5069], ["O", 0.0911, 0.9284, 0.5805], ["Y", 0.1292, 0.9112, 0.8768], ["O", 0.7481, 0.436, 0.6447], ["O", 0.3048, 0.4666, 0.8631], ["Si", 0.4835, 0.2015, 0.8718], ["O", 0.1042, 0.0694, 0.6563], ["Si", 0.9599, 0.5874, 0.7685], ["O", 0.4488, 0.96, 0.9233], ["O", 0.3069, 0.8073, 0.8865], ["O", 0.818, 0.8467, 0.9803], ["Si", 0.3806, 0.9974, 0.6848], ["O", 0.7441, 0.5484, 0.8592], ["O", 0.2155, 0.1756, 0.5794], ["Si", 0.0352, 0.6566, 0.9113], ["O", 0.3771, 0.7901, 0.9678], ["O", 0.6186, 0.7264, 0.9693], ["Y", 0.7577, 0.2653, 0.6126], ["O", 0.9703, 0.2877, 0.8045], ["O", 0.6991, 0.0561, 0.8053], ["Y", 0.1049, 0.2133, 0.839], ["Y", 0.0805, 0.3524, 0.7455], ["Si", 0.6075, 0.6479, 0.5344], ["O", 0.0952, 0.3735, 0.8778], ["O", 0.2845, 0.757, 0.5053], ["O", 0.238, 0.5636, 0.5386], ["O", 0.1938, 0.7094, 0.6484], ["O", 0.0743, 0.9036, 0.4991], ["O", 0.5888, 0.7574, 0.664], ["Y", 0.0256, 0.6899, 0.6792], ["O", 0.0511, 0.1427, 0.9703], ["O", 0.8862, 0.1343, 0.6202], ["O", 0.9947, 0.7235, 0.7671], ["Si", 0.3437, 0.2884, 0.9449], ["O", 0.4105, 0.6192, 0.7218], ["O", 0.8284, 0.5623, 0.7808], ["Si", 0.719, 0.7995, 0.9493], ["O", 0.9964, 0.5888, 0.6252], ["Y", 0.7141, 0.2258, 0.8172], ["Y", 0.9244, 0.4307, 0.8441], ["Y", 0.5405, 0.2274, 0.7098], ["O", 0.9198, 0.0614, 0.5317], ["O", 0.0425, 0.281, 0.5475], ["Si", 0.9797, 0.0728, 0.9336], ["Si", 0.2791, 0.5801, 0.7387], ["Y", 0.0339, 0.1088, 0.5833], ["O", 0.6706, 0.9261, 0.9312], ["O", 0.8647, 0.3894, 0.5751], ["O", 0.713, 0.2108, 0.6767], ["Si", 0.5686, 0.9738, 0.9006], ["O", 0.7716, 0.7174, 0.9136], ["O", 0.6098, 0.7597, 0.5038], ["Y", 0.7551, 0.2786, 0.9334], ["O", 0.4894, 0.4162, 0.7011], ["Si", 0.9296, 0.3608, 0.5321], ["Y", 0.3062, 0.6553, 0.8444], ["Y", 0.539, 0.8366, 0.7248], ["Y", 0.795, 0.9474, 0.7716], ["O", 0.439, 0.2229, 0.7655], ["Si", 0.1781, 0.3015, 0.5636], ["O", 0.04, 0.0906, 0.8885], ["O", 0.1923, 0.6895, 0.7362], ["O", 0.5165, 0.4828, 0.7807], ["O", 0.8382, 0.9161, 0.4777], ["O", 0.9723, 0.5389, 0.7212], ["O", 0.5814, 0.1089, 0.8887], ["Y", 0.8882, 0.9934, 0.6644], ["O", 0.5728, 0.8953, 0.8601], ["O", 0.4051, 0.3367, 0.987], ["O", 0.3456, 0.0209, 0.6379], ["O", 0.1804, 0.2626, 0.6932], ["O", 0.7438, 0.4927, 0.9396], ["O", 0.7747, 0.8743, 0.6353], ["O", 0.7103, 0.9756, 0.5432], ["O", 0.9797, 0.4741, 0.5102], ["Y", 0.7895, 0.4899, 0.705], ["O", 0.8996, 0.3144, 0.7121], ["O", 0.5489, 0.2886, 0.8413], ["O", 0.042, 0.5131, 0.7971], ["O", 0.275, 0.1756, 0.9485], ["Si", 0.1604, 0.1288, 0.6964], ["O", 0.4873, 0.7023, 0.8295], ["O", 0.4, 0.4181, 0.4776], ["Y", 0.3992, 0.4707, 0.5477], ["O", 0.7254, 0.6243, 0.5557], ["O", 0.5003, 0.6725, 0.5661], ["O", 0.6454, 0.7985, 0.7898], ["O", 0.9635, 0.9801, 0.7962], ["O", 0.6104, 0.1084, 0.488], ["O", 0.6332, 0.182, 0.9769], ["O", 0.7115, 0.2764, 0.7513], ["Y", 0.3778, 0.3649, 0.8049], ["Si", 0.1985, 0.4511, 0.8941], ["O", 0.0251, 0.6927, 0.9591], ["Si", 0.3441, 0.8696, 0.9294], ["O", 0.2108, 0.2908, 0.7917], ["O", 0.0357, 0.7598, 0.88], ["O", 0.4282, 0.2214, 0.6592], ["O", 0.4071, 0.9219, 0.4741], ["O", 0.376, 0.149, 0.8477], ["Si", 0.0401, 0.8506, 0.5438], ["Si", 0.1284, 0.77, 0.7704], ["O", 0.9301, 0.5652, 0.9001], ["O", 0.6287, 0.18, 0.5707], ["O", 0.8447, 0.2917, 0.5032], ["O", 0.8764, 0.3381, 0.98], ["Si", 0.0807, 0.008, 0.774], ["O", 0.8378, 0.0872, 0.725], ["O", 0.4438, 0.2805, 0.9108], ["Y", 0.1648, 0.579, 0.6012], ["Y", 0.1921, 0.8922, 0.6362], ["Y", 0.3574, 0.074, 0.7845], ["O", 0.2557, 0.4012, 0.938], ["O", 0.1539, 0.5812, 0.9029], ["O", 0.0931, 0.721, 0.5471]]}, "structure_after_r2scan": {"lattice_angstrom": [[11.782, 0.0, 0.0], [0.0, 11.782, 0.0], [0.0, 0.0, 32.24]], "sites_fractional": [["Ga", 0.9926, 0.9606, 0.4643], ["In", 0.2761, 0.2997, 0.4599], ["Ga", 0.0163, 0.51, 0.4577], ["In", 0.2889, 0.8014, 0.4465], ["Ga", 0.505, 0.01, 0.4528], ["In", 0.7424, 0.2166, 0.4618], ["Ga", 0.5103, 0.492, 0.4538], ["In", 0.7325, 0.7622, 0.4567], ["As", 0.1157, 0.3762, 0.4114], ["As", 0.385, 0.1437, 0.4143], ["As", 0.117, 0.882, 0.4069], ["As", 0.4016, 0.6337, 0.4109], ["As", 0.63, 0.3638, 0.4133], ["As", 0.8976, 0.1173, 0.4165], ["As", 0.6155, 0.8848, 0.4063], ["As", 0.8809, 0.6304, 0.4169], ["Ga", 0.0001, 0.2479, 0.3669], ["In", 0.2569, 0.0121, 0.3655], ["Ga", 0.9997, 0.7487, 0.366], ["In", 0.2556, 0.5069, 0.3675], ["Ga", 0.5038, 0.2541, 0.3656], ["In", 0.7608, 0.008, 0.3656], ["Ga", 0.5045, 0.7534, 0.3631], ["In", 0.7551, 0.5023, 0.3673], ["As", 0.1151, 0.125, 0.3198], ["As", 0.385, 0.375, 0.3198], ["As", 0.1151, 0.625, 0.3198], ["As", 0.385, 0.875, 0.3198], ["As", 0.6151, 0.125, 0.3198], ["As", 0.885, 0.375, 0.3198], ["As", 0.6151, 0.625, 0.3198], ["As", 0.885, 0.875, 0.3198], ["Ga", 0.0, 0.0, 0.2741], ["In", 0.25, 0.25, 0.2741], ["Ga", 0.0, 0.5, 0.2741], ["In", 0.25, 0.75, 0.2741], ["Ga", 0.5, 0.0, 0.2741], ["In", 0.75, 0.25, 0.2741], ["Ga", 0.5, 0.5, 0.2741], ["In", 0.75, 0.75, 0.2741], ["As", 0.1151, 0.375, 0.2284], ["As", 0.385, 0.125, 0.2284], ["As", 0.1151, 0.875, 0.2284], ["As", 0.385, 0.625, 0.2284], ["As", 0.6151, 0.375, 0.2284], ["As", 0.885, 0.125, 0.2284], ["As", 0.6151, 0.875, 0.2284], ["As", 0.885, 0.625, 0.2284], ["Ga", 0.0, 0.25, 0.1827], ["In", 0.25, 0.0, 0.1827], ["Ga", 0.0, 0.75, 0.1827], ["In", 0.25, 0.5, 0.1827], ["Ga", 0.5, 0.25, 0.1827], ["In", 0.75, 0.0, 0.1827], ["Ga", 0.5, 0.75, 0.1827], ["In", 0.75, 0.5, 0.1827], ["As", 0.1151, 0.125, 0.137], ["As", 0.385, 0.375, 0.137], ["As", 0.1151, 0.625, 0.137], ["As", 0.385, 0.875, 0.137], ["As", 0.6151, 0.125, 0.137], ["As", 0.885, 0.375, 0.137], ["As", 0.6151, 0.625, 0.137], ["As", 0.885, 0.875, 0.137], ["Ga", 0.9997, 0.9961, 0.091], ["In", 0.2553, 0.2425, 0.0902], ["Ga", 0.9954, 0.5034, 0.0906], ["In", 0.2416, 0.756, 0.0876], ["Ga", 0.4975, 0.9998, 0.0926], ["In", 0.7475, 0.2527, 0.0931], ["Ga", 0.5039, 0.4989, 0.093], ["In", 0.7504, 0.7476, 0.0872], ["As", 0.107, 0.365, 0.0449], ["As", 0.3816, 0.1069, 0.044], ["As", 0.1032, 0.8843, 0.0376], ["As", 0.3913, 0.624, 0.0469], ["As", 0.6262, 0.3861, 0.0465], ["As", 0.8695, 0.1128, 0.05], ["As", 0.6123, 0.89, 0.0448], ["As", 0.8988, 0.6318, 0.0419], ["Ga", 0.9761, 0.2361, 0.0048], ["In", 0.2058, 0.0385, 0.9893], ["Ga", 0.9723, 0.8091, 0.9797], ["In", 0.2751, 0.4691, 0.0096], ["Ga", 0.5221, 0.2353, 0.0124], ["In", 0.7338, 0.0261, 0.9916], ["Ga", 0.4938, 0.7617, 0.0026], ["In", 0.7939, 0.4746, 0.0005], ["O", 0.7891, 0.2818, 0.8637], ["O", 0.3543, 0.5189, 0.6202], ["O", 0.1847, 0.7515, 0.8147], ["Si", 0.7815, 0.5665, 0.9021], ["O", 0.8407, 0.0949, 0.9371], ["O", 0.7372, 0.8339, 0.7137], ["Y", 0.4368, 0.8185, 0.5391], ["Y", 0.3313, 0.3533, 0.6541], ["Si", 0.8097, 0.1961, 0.7167], ["Si", 0.5157, 0.4963, 0.731], ["Si", 0.6212, 0.058, 0.5407], ["O", 0.2325, 0.4537, 0.712], ["O", 0.4461, 0.8931, 0.7873], ["O", 0.3777, 0.8401, 0.6884], ["O", 0.0872, 0.0883, 0.7393], ["Y", 0.6523, 0.5909, 0.8008], ["O", 0.9091, 0.8266, 0.551], ["O", 0.2253, 0.9385, 0.9352], ["O", 0.0188, 0.8377, 0.6669], ["Si", 0.1899, 0.6423, 0.5136], ["O", 0.2989, 0.5261, 0.7867], ["O", 0.8105, 0.6424, 0.6716], ["O", 0.5037, 0.9943, 0.5527], ["O", 0.2867, 0.0419, 0.7134], ["Si", 0.8492, 0.9336, 0.5269], ["O", 0.9945, 0.9188, 0.9375], ["Si", 0.5266, 0.816, 0.8168], ["O", 0.5064, 0.0076, 0.7064], ["Y", 0.4171, 0.6836, 0.6367], ["Y", 0.4192, 0.135, 0.5956], ["O", 0.1821, 0.3665, 0.6017], ["O", 0.6372, 0.5587, 0.7277], ["Si", 0.732, 0.759, 0.6692], ["O", 0.3401, 0.7974, 0.5945], ["O", 0.1744, 0.0159, 0.8119], ["O", 0.1295, 0.6118, 0.4706], ["Y", 0.8331, 0.5387, 0.6062], ["O", 0.2578, 0.3123, 0.5234], ["O", 0.1319, 0.8749, 0.7495], ["O", 0.4158, 0.3131, 0.589], ["O", 0.5689, 0.52, 0.5072], ["O", 0.1017, 0.9045, 0.5796], ["Y", 0.1206, 0.8925, 0.8759], ["O", 0.7553, 0.4117, 0.6456], ["O", 0.3013, 0.4455, 0.863], ["Si", 0.4649, 0.1883, 0.8771], ["O", 0.1101, 0.0436, 0.6564], ["Si", 0.9612, 0.5655, 0.7697], ["O", 0.4425, 0.943, 0.9212], ["O", 0.2971, 0.7863, 0.8886], ["O", 0.8116, 0.8343, 0.9788], ["Si", 0.3859, 0.9793, 0.6834], ["O", 0.7302, 0.5375, 0.8577], ["O", 0.2214, 0.1538, 0.5793], ["Si", 0.0268, 0.6393, 0.9076], ["O", 0.367, 0.7867, 0.9707], ["O", 0.6091, 0.7185, 0.9676], ["Y", 0.768, 0.2438, 0.6119], ["O", 0.0055, 0.2635, 0.8056], ["O", 0.6897, 0.0393, 0.8008], ["Y", 0.1351, 0.1895, 0.8423], ["Y", 0.0895, 0.3248, 0.7453], ["Si", 0.6144, 0.6276, 0.5354], ["O", 0.098, 0.3486, 0.8808], ["O", 0.2904, 0.7333, 0.506], ["O", 0.2425, 0.5393, 0.5393], ["O", 0.2016, 0.6842, 0.65], ["O", 0.0815, 0.8649, 0.4978], ["O", 0.5937, 0.7339, 0.6657], ["Y", 0.0322, 0.6647, 0.6808], ["O", 0.039, 0.1206, 0.9709], ["O", 0.892, 0.1044, 0.6164], ["O", 0.9985, 0.7011, 0.7655], ["Si", 0.3318, 0.2837, 0.9514], ["O", 0.4134, 0.5938, 0.7213], ["O", 0.827, 0.5469, 0.7782], ["Si", 0.7128, 0.7872, 0.9477], ["O", 0.0027, 0.5656, 0.6269], ["Y", 0.6712, 0.2086, 0.8136], ["Y", 0.9325, 0.3916, 0.8444], ["Y", 0.5509, 0.2039, 0.7086], ["O", 0.946, 0.0322, 0.5229], ["O", 0.0481, 0.2571, 0.5468], ["Si", 0.974, 0.0552, 0.9322], ["Si", 0.2822, 0.5573, 0.7385], ["Y", 0.045, 0.0835, 0.5826], ["O", 0.6655, 0.9132, 0.9289], ["O", 0.8791, 0.3715, 0.5776], ["O", 0.7232, 0.1869, 0.6761], ["Si", 0.5619, 0.9573, 0.8986], ["O", 0.7672, 0.7012, 0.9135], ["O", 0.6161, 0.7423, 0.5059], ["Y", 0.749, 0.264, 0.9291], ["O", 0.4891, 0.3884, 0.7024], ["Si", 0.9321, 0.3352, 0.5332], ["Y", 0.3028, 0.6373, 0.8446], ["Y", 0.5434, 0.8247, 0.724], ["Y", 0.7962, 0.9299, 0.772], ["O", 0.4788, 0.1986, 0.7725], ["Si", 0.1838, 0.2796, 0.5631], ["O", 0.0387, 0.0754, 0.8879], ["O", 0.1972, 0.6682, 0.7361], ["O", 0.521, 0.4619, 0.7806], ["O", 0.8408, 0.8955, 0.4776], ["O", 0.9803, 0.5113, 0.7234], ["O", 0.5681, 0.0932, 0.8863], ["Y", 0.8915, 0.9665, 0.6632], ["O", 0.5685, 0.8785, 0.8584], ["O", 0.3973, 0.3351, 0.9918], ["O", 0.3478, 0.0, 0.6367], ["O", 0.1844, 0.2388, 0.6921], ["O", 0.7393, 0.4757, 0.937], ["O", 0.779, 0.8454, 0.6352], ["O", 0.7293, 0.9718, 0.5455], ["O", 0.9733, 0.4428, 0.5063], ["Y", 0.7962, 0.4641, 0.7066], ["O", 0.9117, 0.2875, 0.7124], ["O", 0.5266, 0.2847, 0.8496], ["O", 0.0378, 0.4959, 0.8015], ["O", 0.2492, 0.1813, 0.9565], ["Si", 0.1653, 0.105, 0.6962], ["O", 0.4791, 0.6889, 0.8271], ["O", 0.3975, 0.4125, 0.4773], ["Y", 0.4054, 0.4515, 0.5487], ["O", 0.732, 0.6017, 0.5568], ["O", 0.5069, 0.6493, 0.5672], ["O", 0.6392, 0.7838, 0.788], ["O", 0.9663, 0.9554, 0.7961], ["O", 0.6134, 0.0934, 0.49], ["O", 0.6313, 0.1754, 0.9757], ["O", 0.7209, 0.2589, 0.7498], ["Y", 0.3838, 0.3513, 0.8063], ["Si", 0.1961, 0.4356, 0.8948], ["O", 0.0216, 0.6763, 0.9555], ["Si", 0.3356, 0.8567, 0.9296], ["O", 0.2379, 0.2497, 0.7874], ["O", 0.0241, 0.7428, 0.8764], ["O", 0.4327, 0.1974, 0.6596], ["O", 0.4064, 0.9105, 0.477], ["O", 0.3559, 0.1413, 0.8518], ["Si", 0.0479, 0.8241, 0.544], ["Si", 0.1309, 0.7492, 0.7697], ["O", 0.923, 0.5464, 0.8969], ["O", 0.6294, 0.1628, 0.5729], ["O", 0.8362, 0.2564, 0.5125], ["O", 0.874, 0.3246, 0.9758], ["Si", 0.0832, 0.9861, 0.7743], ["O", 0.8447, 0.0633, 0.7244], ["O", 0.4328, 0.2529, 0.9196], ["Y", 0.1704, 0.5558, 0.6022], ["Y", 0.1983, 0.8657, 0.6367], ["Y", 0.3564, 0.0692, 0.7843], ["O", 0.2546, 0.4001, 0.9399], ["O", 0.1463, 0.5652, 0.8989], ["O", 0.0979, 0.6939, 0.5488]]}, "definitions": "The barrier for holes is the channel's valence edge less the insulator's, and that for electrons is the insulator's conduction edge less the channel's. By our own rule, the glass's valence edge passes over one filled level for every 20 anions, which in oxides usually puts it 0.2 to 0.7 eV under the highest, and with nitrogen can put it further. Its conduction edge passes over up to as many empty levels that are spread over fewer than ten atoms.", "run_times": ["r²SCAN and HSE06 on the channel's crystal in our DFT code (8 atoms): 279 s on 16 vCPUs (AMD EPYC).", "melt, quench and vibrations of the glass with PET-MAD, 6 runs (110 atoms): 1,613 to 2,934 s each on 4 vCPUs (AMD EPYC).", "r²SCAN relaxation of the glass in our DFT code, 6 runs (110 atoms): 93 to 789 s each on 16 vCPUs (AMD EPYC, Intel Xeon).", "levels of the glass in our DFT code, once with HSE06 and twice with dielectric-dependent PBE0, 6 runs (110 atoms): 239 to 396 s each on 16 vCPUs (AMD EPYC, Intel Xeon).", "melt and quench of the insulator on the channel with PET-MAD, 10 runs (243 atoms): 724 to 1,472 s each on 16 vCPUs (AMD EPYC, Intel Xeon).", "r²SCAN relaxation of the stack in our DFT code, 10 runs (243 atoms): 233 to 810 s each on 16 vCPUs (AMD EPYC, Intel Xeon)."]}